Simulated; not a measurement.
{"material": "amorphous Al₂Mg₂O₅ on monolayer MoTe₂", "family": "amorphous insulators on monolayer channels", "design": {"channel": "MoTe2", "host": "Al", "guest": "Mg", "share": 0.5, "nitrogen": 0}, "what": "one cell of amorphous Al₂Mg₂O₅", "formula": "Al28Mg28O70", "method": "Quenched from the melt with the learned potential PET-MAD, which also gave the vibrations, and relaxed with its cell in r²SCAN (our DFT code). The gap with vibrations is from one snapshot, so its difference from the gap at rest is noisy. A gap is at Γ. It passes over one filled level for every 20 anions, and up to as many empty ones that are spread over fewer than ten atoms. The optical permittivity is from r²SCAN in VASP.", "check_against_measurements": {"summary": "This method failed its check, against 20 barriers for holes by photoemission on MoS₂ and WS₂ of one or more layers. A change of insulator was 1.31 eV off (root mean square), where 0.5 was allowed and predicting no change gives 1.28. The values were 1.0 eV off, and the worst, one each of TiO₂ and ZnO, 2.5 eV. Three changes of channel on silica were 0.95 eV off, against 0.57. Six conduction edges by internal photoemission were from 0.4 eV too low to 1.4 eV too high. These figures are from before hydrogen was tethered to the anions in the melt. The channel's gap, which the barrier for electrons subtracts, is unchecked, as are the density, the permittivity and the bonds.", "properties": {}}, "caveats": ["By our own rule, a cell is partly crystallised if its cations' strongest Bragg peak is over half a perfect crystal's. Glassy ones have 0.15 to 0.4 of it, and some lie between.", "The hybrid's gaps of these glasses can miss those of real films by about 2 eV either way. Silica's is 9.9 eV against a measured 8.9 (Afanas'ev and Stesmans, 2000)."], "quench_ps": 13.8, "partly_crystallised": false, "density_g_cm3": 2.924, "optical_permittivity_zz": 2.74, "gap_ev": {"r2scan": 4.017, "hse06": 5.06, "dielectric_dependent_pbe0": 6.926, "dielectric_dependent_pbe0_with_vibrations": 6.629}, "cations": {"Al": {"anions_around": 4.214, "median_bond_angstrom": 1.78}, "Mg": {"anions_around": 4.571, "median_bond_angstrom": 2.019}}, "largest_force_left_ev_angstrom": 0.015, "structure_from_learned_potential": {"lattice_angstrom": [[11.295, 0.0, 0.0], [0.0, 11.295, 0.0], [0.0, 0.0, 11.295]], "sites_fractional": [["Al", 0.7623, 0.8271, 0.4396], ["O", 0.155, 0.4577, 0.0427], ["O", 0.4119, 0.4758, 0.7758], ["O", 0.7489, 0.95, 0.0876], ["O", 0.8908, 0.2372, 0.4676], ["Al", 0.6638, 0.8335, 0.1538], ["Mg", 0.0871, 0.0441, 0.3337], ["Mg", 0.4714, 0.7175, 0.7152], ["O", 0.4264, 0.0688, 0.9156], ["Al", 0.0524, 0.8228, 0.4681], ["Mg", 0.5726, 0.5815, 0.175], ["O", 0.9635, 0.0805, 0.2241], ["O", 0.1547, 0.4982, 0.77], ["Al", 0.7032, 0.6154, 0.6036], ["O", 0.9405, 0.0981, 0.9019], ["Al", 0.2505, 0.1155, 0.1173], ["Al", 0.8576, 0.8055, 0.7013], ["O", 0.0794, 0.2765, 0.7081], ["Al", 0.5066, 0.9444, 0.3526], ["Al", 0.6264, 0.1572, 0.4334], ["Al", 0.2884, 0.574, 0.7906], ["Al", 0.8622, 0.5646, 0.0965], ["O", 0.9101, 0.897, 0.4171], ["Mg", 0.2257, 0.3159, 0.259], ["Mg", 0.8908, 0.9231, 0.2122], ["O", 0.5357, 0.2557, 0.7418], ["O", 0.6083, 0.7176, 0.0691], ["Al", 0.448, 0.3692, 0.6739], ["Mg", 0.7954, 0.9956, 0.912], ["O", 0.7593, 0.7841, 0.2727], ["Al", 0.4536, 0.9811, 0.0527], ["O", 0.5861, 0.3394, 0.2083], ["Mg", 0.6912, 0.1004, 0.1626], ["O", 0.992, 0.8389, 0.0946], ["O", 0.7736, 0.8846, 0.5975], ["O", 0.5291, 0.9015, 0.2027], ["O", 0.7, 0.4598, 0.9007], ["Mg", 0.3597, 0.9418, 0.8157], ["Al", 0.4536, 0.2129, 0.8765], ["O", 0.9577, 0.444, 0.5627], ["Mg", 0.9604, 0.1616, 0.0646], ["O", 0.3543, 0.9274, 0.39], ["O", 0.4874, 0.098, 0.3947], ["Mg", 0.2188, 0.3128, 0.9866], ["Al", 0.2258, 0.2304, 0.7294], ["O", 0.3262, 0.2616, 0.1184], ["O", 0.5231, 0.3086, 0.9779], ["O", 0.6712, 0.1045, 0.5736], ["O", 0.9869, 0.7531, 0.6268], ["O", 0.2017, 0.5042, 0.2552], ["O", 0.0446, 0.3306, 0.267], ["O", 0.3396, 0.2708, 0.3772], ["Al", 0.3219, 0.1095, 0.3932], ["Mg", 0.7263, 0.3677, 0.0625], ["O", 0.3063, 0.9747, 0.1097], ["O", 0.4511, 0.5515, 0.0655], ["O", 0.5433, 0.6509, 0.8542], ["O", 0.1628, 0.8794, 0.5727], ["Mg", 0.2794, 0.5695, 0.1006], ["O", 0.8029, 0.2257, 0.1176], ["Mg", 0.7991, 0.6063, 0.3146], ["O", 0.9635, 0.595, 0.2146], ["Mg", 0.1354, 0.7745, 0.7367], ["Al", 0.0526, 0.4585, 0.1718], ["Mg", 0.871, 0.216, 0.2874], ["O", 0.1386, 0.1575, 0.0188], ["Mg", 0.0358, 0.3399, 0.4445], ["Mg", 0.9404, 0.1722, 0.7451], ["O", 0.673, 0.0397, 0.799], ["Al", 0.4732, 0.5819, 0.4664], ["O", 0.4402, 0.4437, 0.5339], ["O", 0.6121, 0.8816, 0.4443], ["O", 0.7296, 0.462, 0.6293], ["O", 0.7947, 0.442, 0.3751], ["O", 0.3255, 0.281, 0.6242], ["O", 0.7645, 0.6806, 0.7292], ["O", 0.4483, 0.8843, 0.6693], ["Mg", 0.0699, 0.7385, 0.2168], ["O", 0.2231, 0.1202, 0.2665], ["Al", 0.1309, 0.03, 0.6062], ["Al", 0.3142, 0.3602, 0.4936], ["Al", 0.9528, 0.7767, 0.9588], ["Mg", 0.3273, 0.8188, 0.5415], ["O", 0.295, 0.6927, 0.6888], ["O", 0.1942, 0.8926, 0.8562], ["O", 0.5557, 0.6512, 0.5778], ["Al", 0.8001, 0.3638, 0.5137], ["Mg", 0.0417, 0.5242, 0.9175], ["O", 0.3089, 0.2704, 0.8526], ["Al", 0.644, 0.4073, 0.3349], ["O", 0.7903, 0.2639, 0.73], ["O", 0.1848, 0.1056, 0.4815], ["Al", 0.0387, 0.4249, 0.6982], ["O", 0.0709, 0.6968, 0.8986], ["O", 0.936, 0.4378, 0.0542], ["O", 0.207, 0.0787, 0.7338], ["Al", 0.2037, 0.5751, 0.3965], ["Mg", 0.9537, 0.6122, 0.5337], ["O", 0.5664, 0.546, 0.3461], ["Al", 0.6677, 0.1675, 0.7174], ["O", 0.1159, 0.873, 0.3271], ["O", 0.0786, 0.6674, 0.4248], ["Mg", 0.8477, 0.0509, 0.5159], ["O", 0.6441, 0.3091, 0.4588], ["O", 0.3109, 0.6459, 0.9286], ["Mg", 0.2162, 0.784, 0.9845], ["O", 0.8841, 0.8601, 0.845], ["Mg", 0.6108, 0.9424, 0.6282], ["Mg", 0.1076, 0.0363, 0.8869], ["Mg", 0.2736, 0.8672, 0.2457], ["O", 0.7309, 0.102, 0.3335], ["Al", 0.4852, 0.2606, 0.122], ["O", 0.1843, 0.4397, 0.4796], ["O", 0.3375, 0.652, 0.4324], ["Al", 0.4664, 0.6975, 0.9815], ["Al", 0.7828, 0.4158, 0.7758], ["O", 0.4338, 0.8489, 0.965], ["O", 0.9282, 0.458, 0.8004], ["O", 0.5243, 0.111, 0.1215], ["Mg", 0.7082, 0.6479, 0.8934], ["O", 0.9796, 0.0493, 0.6291], ["O", 0.732, 0.5223, 0.1649], ["O", 0.7919, 0.6689, 0.4809], ["O", 0.23, 0.7295, 0.1503], ["O", 0.8464, 0.6685, 0.9891], ["Mg", 0.5199, 0.4753, 0.9143]]}, "structure_after_r2scan": {"lattice_angstrom": [[11.168, 0.032, 0.017], [0.032, 11.599, -0.008], [0.017, -0.008, 11.204]], "sites_fractional": [["Al", 0.7614, 0.8218, 0.4405], ["O", 0.1528, 0.4583, 0.0366], ["O", 0.4079, 0.4721, 0.7826], ["O", 0.7543, 0.9483, 0.0899], ["O", 0.89, 0.2462, 0.4652], ["Al", 0.6668, 0.8341, 0.1539], ["Mg", 0.098, 0.0443, 0.3337], ["Mg", 0.4741, 0.7205, 0.7158], ["O", 0.4237, 0.0673, 0.9182], ["Al", 0.0518, 0.824, 0.4674], ["Mg", 0.5713, 0.5884, 0.1786], ["O", 0.9684, 0.0783, 0.2272], ["O", 0.1527, 0.5029, 0.765], ["Al", 0.704, 0.611, 0.6041], ["O", 0.944, 0.0936, 0.8994], ["Al", 0.2561, 0.1216, 0.1187], ["Al", 0.8564, 0.8007, 0.7026], ["O", 0.0772, 0.2792, 0.7103], ["Al", 0.5049, 0.9409, 0.3531], ["Al", 0.6227, 0.1563, 0.4331], ["Al", 0.2883, 0.5754, 0.7897], ["Al", 0.8597, 0.5672, 0.0973], ["O", 0.9069, 0.8919, 0.4157], ["Mg", 0.2275, 0.3245, 0.2555], ["Mg", 0.8986, 0.9233, 0.2157], ["O", 0.5316, 0.2505, 0.7391], ["O", 0.6068, 0.7205, 0.0724], ["Al", 0.4432, 0.3665, 0.6805], ["Mg", 0.7984, 0.9943, 0.9105], ["O", 0.7564, 0.7775, 0.2741], ["Al", 0.4541, 0.9809, 0.0575], ["O", 0.5901, 0.3375, 0.2062], ["Mg", 0.6929, 0.0972, 0.1618], ["O", 0.9931, 0.8352, 0.0953], ["O", 0.7727, 0.8809, 0.6012], ["O", 0.534, 0.9092, 0.1993], ["O", 0.6989, 0.4587, 0.9023], ["Mg", 0.364, 0.9379, 0.8203], ["Al", 0.4523, 0.2078, 0.8765], ["O", 0.9568, 0.4495, 0.5629], ["Mg", 0.9632, 0.1558, 0.0647], ["O", 0.3641, 0.8932, 0.3886], ["O", 0.4796, 0.0931, 0.3977], ["Mg", 0.2166, 0.3134, 0.9833], ["Al", 0.2231, 0.2276, 0.7258], ["O", 0.328, 0.2655, 0.116], ["O", 0.5211, 0.3062, 0.9734], ["O", 0.6699, 0.1031, 0.5732], ["O", 0.9885, 0.7546, 0.6257], ["O", 0.1997, 0.506, 0.2505], ["O", 0.045, 0.3343, 0.2621], ["O", 0.3449, 0.2872, 0.3763], ["Al", 0.3237, 0.1364, 0.3953], ["Mg", 0.7419, 0.3691, 0.0672], ["O", 0.3058, 0.9807, 0.118], ["O", 0.4515, 0.5548, 0.0669], ["O", 0.5431, 0.6505, 0.8544], ["O", 0.1631, 0.88, 0.5724], ["Mg", 0.2774, 0.5713, 0.0966], ["O", 0.8063, 0.221, 0.117], ["Mg", 0.7964, 0.6035, 0.3173], ["O", 0.9646, 0.5944, 0.2132], ["Mg", 0.1373, 0.7768, 0.7359], ["Al", 0.0507, 0.4596, 0.1681], ["Mg", 0.8718, 0.2099, 0.2885], ["O", 0.1411, 0.1588, 0.0199], ["Mg", 0.0281, 0.3512, 0.4376], ["Mg", 0.9414, 0.1702, 0.7414], ["O", 0.6741, 0.0444, 0.801], ["Al", 0.4715, 0.5789, 0.471], ["O", 0.4401, 0.4465, 0.5431], ["O", 0.618, 0.8894, 0.4435], ["O", 0.7254, 0.4602, 0.6308], ["O", 0.7881, 0.4446, 0.3781], ["O", 0.3209, 0.2838, 0.6205], ["O", 0.768, 0.6758, 0.7286], ["O", 0.4503, 0.8825, 0.6723], ["Mg", 0.0692, 0.737, 0.2196], ["O", 0.2268, 0.1345, 0.269], ["Al", 0.1337, 0.0275, 0.6045], ["Al", 0.3129, 0.3714, 0.4957], ["Al", 0.9514, 0.7756, 0.959], ["Mg", 0.3291, 0.8135, 0.5405], ["O", 0.2972, 0.6927, 0.6886], ["O", 0.1947, 0.8927, 0.8565], ["O", 0.5565, 0.6522, 0.5771], ["Al", 0.794, 0.3635, 0.5135], ["Mg", 0.0387, 0.5291, 0.9127], ["O", 0.3077, 0.266, 0.8492], ["Al", 0.6388, 0.4058, 0.3357], ["O", 0.7888, 0.2637, 0.7296], ["O", 0.1965, 0.1017, 0.4837], ["Al", 0.0381, 0.4244, 0.6976], ["O", 0.0707, 0.6981, 0.8962], ["O", 0.9287, 0.4395, 0.0555], ["O", 0.203, 0.0803, 0.7341], ["Al", 0.2015, 0.576, 0.3922], ["Mg", 0.9579, 0.6144, 0.536], ["O", 0.5611, 0.5408, 0.3476], ["Al", 0.6671, 0.1675, 0.717], ["O", 0.1148, 0.8758, 0.3252], ["O", 0.0783, 0.6718, 0.4198], ["Mg", 0.8418, 0.0401, 0.5139], ["O", 0.6396, 0.3053, 0.4575], ["O", 0.3102, 0.6483, 0.9278], ["Mg", 0.2131, 0.7818, 0.983], ["O", 0.881, 0.8572, 0.8459], ["Mg", 0.6101, 0.944, 0.6278], ["Mg", 0.114, 0.037, 0.8885], ["Mg", 0.2761, 0.8617, 0.2451], ["O", 0.7304, 0.1027, 0.3342], ["Al", 0.4894, 0.2609, 0.1192], ["O", 0.1799, 0.4446, 0.4758], ["O", 0.3354, 0.6435, 0.4336], ["Al", 0.4662, 0.6994, 0.9823], ["Al", 0.7805, 0.4117, 0.7765], ["O", 0.4324, 0.8493, 0.9695], ["O", 0.9264, 0.4543, 0.8017], ["O", 0.5241, 0.1138, 0.1211], ["Mg", 0.7092, 0.6411, 0.8915], ["O", 0.9801, 0.0525, 0.6193], ["O", 0.7295, 0.5251, 0.1661], ["O", 0.7929, 0.6676, 0.4827], ["O", 0.2304, 0.7284, 0.1499], ["O", 0.8478, 0.6664, 0.9874], ["Mg", 0.5184, 0.4738, 0.9201]]}, "run_times": ["r²SCAN and HSE06 on the channel in our DFT code, 2 runs (3 to 12 atoms): 17 to 235 s each on 16 vCPUs (AMD EPYC, Intel Xeon).", "melt, quench and vibrations of the glass with PET-MAD, 6 runs (126 atoms): 1,269 to 2,663 s each on 4 vCPUs (AMD EPYC, Intel Xeon).", "r²SCAN relaxation of the glass in our DFT code, 6 runs (126 atoms): 90 to 244 s each on 16 vCPUs (AMD EPYC, Intel Xeon).", "levels of the glass in our DFT code, once with HSE06 and twice with dielectric-dependent PBE0, 6 runs (126 atoms): 185 to 324 s each on 16 vCPUs (AMD EPYC).", "melt and quench of the film with PET-MAD, 16 runs (183 atoms): 3,259 to 4,164 s each on 4 vCPUs (AMD EPYC).", "relaxation of the sheet on the film with PET-MAD and D3, 16 runs (219 atoms): 639 to 955 s each on 4 vCPUs (AMD EPYC).", "r²SCAN+rVV10 relaxation of the stack in our DFT code, 16 runs (219 atoms): 109 to 239 s each on 16 vCPUs (AMD EPYC, Intel Xeon)."]}